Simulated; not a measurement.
{"formula": "CaYCuSe3", "space_group": "Cmcm", "property": "orbital make-up of the electronic states", "method": {"name": "r²SCAN, with Löwdin's projections of the states", "program": "our DFT code", "known_error": "In our tests on 61 crystals, our DFT code and VASP agreed within 0.05 eV on a centre and 1 point on a share nine times in ten, but another choice of orbitals often changes a share by 10 to 60% of itself, and typically moves a centre by 0.1 eV, or by 0.3 for an early metal's d and 0.7 for a metal's p."}, "notes": ["Our DFT code projects the states on free atoms' orbitals, made orthogonal by Löwdin's method, and our own script averages over energy, so counts and shares are approximate.", "A shell's centre is the mean energy of the middle 80% of its filled states, over all its element's atoms, and its marks are the means around their 10% and 90% points. Its count includes its share of the bonds, so a formally empty shell has one too.", "Energies are from the valence-band top, and states are counted down to −12 eV, or −17 for Y 4d and Se 4p. A shell may have gaps between its marks, so its centre is a mean and needn't be a level. Weight in a distant band can pull a mark far out, and the centre too.", "The shares of the highest filled and the lowest empty state are means over any states that are degenerate with them. Those within 0.3 eV can differ, since a flatter band nearby can outweigh that state.", "The rest of the states lies in shells that aren't named, such as most elements' outer s, or in no orbital, as between the atoms. Most metals' empty p shells aren't projected on, so their neighbours' counts and shares take in part of that weight.", "The empty d shell of Ca is projected on for the shares, and not for the counts.", "The d shells of Ca and Y are wide enough to take in part of the neighbours' states, so their weight in the filled states can be too high.", "These states are calculated without spin–orbit coupling, which would split Se 4p.", "The remaining notes are on the crystal's structure and ground state.", "r²SCAN puts Cu's and Ag's filled d levels too high, so such a compound's gap is typically 0.6 to 1.1 eV too narrow, and can close."], "values": {"filled_shells": {"Y 4d": {"electrons_per_atom": 1.9, "centre_eV": null, "lower_mark_eV": null, "upper_mark_eV": -1.1}, "Cu 3d": {"electrons_per_atom": 9.8, "centre_eV": -2.0, "lower_mark_eV": -3.4, "upper_mark_eV": -0.8}, "Se 4p": {"electrons_per_atom": 5.0, "centre_eV": -2.89, "lower_mark_eV": -4.5, "upper_mark_eV": -0.9}}, "shares_within_0.3_eV_of_the_valence_band_top_percent": {"Se 4p": 59, "Cu 3d": 34, "Y 4d": 2, "Ca 3d": 2, "the rest": 2}, "shares_within_0.3_eV_of_the_conduction_band_bottom_percent": {"Y 4d": 61, "Ca 3d": 21, "Se 4p": 7, "Cu 3d": 4, "the rest": 6}, "shares_of_the_highest_filled_state_percent": {"Se 4p": 67, "Cu 3d": 29, "Ca 3d": 2, "the rest": 3}, "shares_of_the_lowest_empty_state_percent": {"Y 4d": 60, "Ca 3d": 22, "Se 4p": 6, "Cu 3d": 6, "the rest": 6}}, "structure": {"cell": {"a": 3.994, "b": 13.166, "c": 10.63}, "sites": [["Ca", "4c", 0, 0.2432, 0.25], ["Y", "4a", 0, 0, 0], ["Cu", "4c", 0, 0.5245, 0.25], ["Se", "4c", 0, 0.9126, 0.25], ["Se", "8f", 0, 0.3579, 0.5735]], "relaxed_in": "r²SCAN", "starting_structure": "a calculated one, made by putting other elements into a structure from the Materials Project or the Crystallography Open Database and relaxing it with the learned potential PET-OMat"}, "ground_state": {"method": "r²SCAN", "program": "our DFT code", "energy_above_hull_meV_per_atom": 0, "magnetic_order": "none"}, "notes_on_the_results": {"notes": ["Part of Y 4d lies far down, among the s bands, which pull its lower mark down to −11.4 eV, and can pull its centre too, which comes out at −3.62 eV, so neither is given as a value."]}, "run_times": {"this_property": ["Our DFT code, r²SCAN single point with density of states, 2 runs (12 atoms, 147 k-points, 1,350-point k-mesh for the density of states): 45 to 46 s each on 16 vCPUs (AMD EPYC).", "Of these, the runs added for the analysis of the shells (methods run: r²SCAN) used 12 vCPU-minutes.", "Of these, the runs added for the analysis of the band edges (methods run: r²SCAN) used 12 vCPU-minutes.", "A calculation may also rest on runs that weren't added for it."]}}